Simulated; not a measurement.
{"formula": "La3RhGe", "space_group": "Pnma", "property": "orbital make-up of the electronic states", "method": {"name": "r²SCAN, with Löwdin's projections of the states", "program": "our DFT code", "known_error": "In our tests on 61 crystals, our DFT code and VASP agreed within 0.05 eV on a centre and 1 point on a share nine times in ten, but another choice of orbitals often changes a share by 10 to 60% of itself, and typically moves a centre by 0.1 eV, or by 0.3 for an early metal's d and 0.7 for a metal's p."}, "notes": ["Our DFT code projects the states on free atoms' orbitals, made orthogonal by Löwdin's method, and our own script averages over energy, so counts and shares are approximate.", "A shell's centre is the mean energy of the middle 80% of its filled states, over all its element's atoms, and its marks are the means around their 10% and 90% points. Its count includes its share of the bonds, so a formally empty shell has one too.", "Energies are from the Fermi level, and states are counted down to −12 eV, or −17 for La 5d, Ge 4s and Ge 4p. A shell may have gaps between its marks, so its centre is a mean and needn't be a level. Weight in a distant band can pull a mark far out, and the centre too.", "Densities of states are of both spins, and are converged to about 5%, except beside narrow peaks and in dips. Those at the Fermi level are averaged over about 0.1 eV, so beside a steep edge they take in its tail.", "The rest of the states lies in shells that aren't named, such as most elements' outer s, or in no orbital, as between the atoms. Most metals' empty p shells aren't projected on, so their neighbours' counts and shares take in part of that weight.", "The d shell of La is wide enough to take in part of the neighbours' states, so its weight in the filled states and at the Fermi level can be too high.", "The f shell of La is empty in the free atom, so its count is mixed in from other states, and its weight in the filled states and at the Fermi level depends much on the projection."], "caution": "The crystal's structure or ground state is in some doubt; see the notes after the results.", "structure": {"cell": {"a": 12.15, "b": 4.315, "c": 11.083}, "sites": [["La", "4c", 0.0494, 0.25, 0.1487], ["La", "4c", 0.2156, 0.25, 0.7933], ["La", "4c", 0.3818, 0.25, 0.0394], ["Rh", "4c", 0.0035, 0.25, 0.6801], ["Ge", "4c", 0.3179, 0.25, 0.5004]], "relaxed_in": "r²SCAN", "starting_structure": "a calculated one from the Alexandria database"}, "values": {"filled_shells": {"La 5d": {"electrons_per_atom": 2.1, "centre_eV": -1.81, "lower_mark_eV": -4.3, "upper_mark_eV": -0.3}, "La 4f": {"electrons_per_atom": 0.2, "centre_eV": -1.65, "lower_mark_eV": -3.0, "upper_mark_eV": -0.2}, "Rh 4d": {"electrons_per_atom": 8.3, "centre_eV": -2.65, "lower_mark_eV": -3.1, "upper_mark_eV": -2.0}, "Ge 4s": {"electrons_per_atom": 1.4, "centre_eV": -7.72, "lower_mark_eV": -7.9, "upper_mark_eV": -7.1}, "Ge 4p": {"electrons_per_atom": 3.0, "centre_eV": -1.49, "lower_mark_eV": -2.7, "upper_mark_eV": -0.7}}, "states_at_the_fermi_level_per_eV_per_atom": 0.84, "mean_states_per_eV_per_atom_in_ranges_from_the_fermi_level": {"−1.5 to 0 eV": 0.75, "−0.3 to 0 eV": 0.7, "0 to 0.3 eV": 0.83, "0 to 1.5 eV": 1.03}, "shares_at_the_fermi_level_percent": {"La 5d": 66, "Ge 4p": 8, "La 4f": 7, "Rh 4d": 5, "the rest": 14}, "states_at_the_fermi_level_per_eV_per_atom_of_its_element": {"La 5d": 0.92, "La 4f": 0.092, "Rh 4d": 0.21, "Ge 4s": 0.021, "Ge 4p": 0.35}}, "ground_state": {"method": "r²SCAN", "program": "our DFT code", "energy_above_hull_meV_per_atom": 77, "magnetic_order": "ferromagnetic", "kind_of_order_is_decided_in_this_method": false}, "notes_on_the_results": {"notes": ["Within 1.5 eV of the Fermi level the density of states, per eV and atom and averaged over about 0.1 eV, is highest (1.32) at +0.90 eV. Within 1.5 eV of the Fermi level it is lowest (0.32) at −0.65 eV.", "The remaining notes are on the crystal's structure and ground state.", "The magnetic order is undecided, since a rougher run with opposed spins, which are slight within the atomic spheres, ended near or below parallel spins and wasn't followed up. DFT often gives a metal weak moments that the real one lacks, so this one's may not be real."]}, "run_times": {"this_property": ["Our DFT code, r²SCAN single point with density of states (20 atoms, 96 k-points, 540-point k-mesh for the density of states, spin-polarised): 5.5 min on 16 vCPUs (Intel Xeon)."]}}